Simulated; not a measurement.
{"formula": "BaSrRhZn", "space_group": "R3m", "property": "Bader charges", "method": {"name": "r²SCAN+rVV10, with Bader's analysis of the density", "program": "our DFT code", "known_error": "In our tests on over 100 crystals, our DFT code's and VASP's mean charges of an element differed by 0.01 e in the median, and by about 0.3 e at most, in perchlorates, where our DFT code's match a calculation with all the electrons."}, "notes": ["A Bader charge is not an oxidation state: in a salt it's usually smaller, and in an alloy it also counts how the atoms share the space.", "Our own script averages the atoms' charges, and gives any maximum of the density on a bond between two like atoms of a non-metal or metalloid to those atoms.", "Electrons between the atoms, as in an electride, count as an atom's unless the density has a maximum there."], "structure": {"cell": {"a": 4.367, "c": 24.611}, "sites": [["Ba", "3a", 0, 0, 0], ["Sr", "3a", 0, 0, 0.1671], ["Rh", "3a", 0, 0, 0.7522], ["Zn", "3a", 0, 0, 0.4211]], "relaxed_in": "r²SCAN+rVV10", "starting_structure": "a calculated one from the Alexandria database"}, "values": {"mean_charges_e": {"Ba": 0.91, "Sr": 0.85, "Rh": -1.45, "Zn": -0.31}, "mean_basin_volumes_Å3": {"Ba": 40.5, "Sr": 40.2, "Rh": 32.9, "Zn": 21.9}}, "ground_state": {"method": "r²SCAN+rVV10", "program": "our DFT code", "energy_above_hull_meV_per_atom": 4, "magnetic_order": "none"}, "run_times": {"this_property": ["Our DFT code, r²SCAN+rVV10 single point with Bader charges (4 atoms, 1,728 k-points): 37 s on 4 vCPUs (AMD EPYC)."]}}